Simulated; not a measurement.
{"material": "amorphous SiO₂/largely crystalline HfO₂ with an oxide layer of 50% Ba and 50% Th", "family": "dipole layers between amorphous silica and largely crystalline hafnia", "design": {"dopant": "Ba", "codopant": "Th", "share": 50}, "added_cations_1e14_per_cm2": {"Ba": 3.63, "Th": 3.63}, "method": "Learned potentials made this structure. NEP89 quenched the two films, and PET-MAD relaxed them, and then, with every mass set to 25 u, melted the middle of the stack at 5000 K, held it at 3200 K for 4.5 ps, cooled it to 1400 K in 9 ps and then to 100 K, and relaxed it. r²SCAN at 500 eV (PAW, Γ point, dipole correction) then relaxed it for up to 12 steps, towards 0.12 eV/Å. Atoms tagged 0 stayed where the potentials put them, and those tagged 2 moved as one body. The undoped stacks' and crystalline oxides' values were calculated beforehand in the DFT code, with the same PAW files. A threshold shift is the vacuum step of a blank, which is the same stack with a layer of HfO₂, less this stack's.", "check_against_measurements": "This method missed its check: for six elements, differences between mean shifts were 0.32 V off, where 0.25 was allowed and predicting no change gives 0.44. That supports a large change's direction, and not its size. The other quantities are unchecked. No measured shift was compared for Ba. No measured shift was compared for Th.", "limits": "There is no silicon channel, gate metal or fixed charge, and the layer was put at the interface by hand. The potentials have no explicit long-range electrostatics. PET-MAD's energies favour large dipoles more than r²SCAN's do, so it probably exaggerates differences between layers. The slab's free faces can set its gap. The melt's height is fixed by an assumed volume for each oxide, which the added thickness mostly repeats.", "note": "This is one small glass. Its step scatters from glass to glass by 0.6 to 1.2 V, depending on the layer, so only the mean of many is a prediction. A state's shares are as the DFT code divides it among the atoms, and another division would give other shares.", "zero_of_the_shifts": "The blank only adds HfO₂ to HfO₂, which should shift nothing, yet its vacuum step lies 0.26 ± 0.05 V from that of the stack with no layer, for an unknown cause. So the zero of these shifts is unsure by about that much, and those from the blank were mostly more negative than the measured ones.", "threshold_shift_of_all_cells_V": {"mean": -1.018, "standard_error": 0.074, "cells": 128, "mean_from_the_stack_with_no_layer": -0.753}, "r2SCAN": {"vacuum_step_hafnia_less_silica_eV": 0.209, "slab_gap_eV": 2.94, "highest_filled_state_shares": {"Si": 0.01, "O": 0.93, "Hf": 0.01, "Ba": 0.0, "Th": 0.06}, "lowest_empty_state_shares": {"Si": 0.48, "O": 0.51, "Hf": 0.0, "Ba": 0.0, "Th": 0.0}, "threshold_shift_V": -1.613, "largest_force_left_eV_per_angstrom": 0.433, "dopants": {"Ba": {"effective_coordination_number": 5.43, "oxygen_bond_angstrom": 2.731, "share_of_its_oxygens_on_Si": 0.72, "share_of_its_oxygens_on_Hf": 0.22}, "Th": {"effective_coordination_number": 4.69, "oxygen_bond_angstrom": 2.281, "share_of_its_oxygens_on_Si": 0.47, "share_of_its_oxygens_on_Hf": 0.27}}, "Si_O_Si_bridges": 39, "oxygens_on_one_Si": 17, "O_O_bonds": 0}, "structure_from_the_learned_potentials": {"cell_angstrom": [10.5, 10.5, 30.0], "elements": "Si O Si O O Si Si O Si O O O O Si O Si O O O O Si O Si O O Si Si Si O O O O Si O O Si O O O Si O O O Si O Si O O O O O O O Si Si O O O O O O O Si Si Si O Si O O Si O O O Hf O O O Hf Hf O Hf O O O O O O O O O O Hf O O O Hf O O O Hf O O O O O Hf O O O Hf O Hf O Hf Hf O Hf O O O O O Hf Hf O Hf Hf O O O Hf O Hf Hf O O Hf O O O Hf O Hf Hf Ba O Th Ba O O Th O O O Ba O Th O O O O O Th Ba", "tags": "00001100011011111111101000011110101011010100110101001100111000000000110012211121221212212221111111212211222122122122121112221111221221122122211111111111111111111111", "positions_angstrom": [[4.75, 7.036, 8.782], [2.42, 5.132, 6.036], [0.911, 1.338, 6.301], [9.968, 1.146, 5.532], [8.725, 9.81, 11.332], [7.804, 6.172, 9.228], [4.015, 5.354, 6.413], [6.361, 6.863, 8.992], [9.177, 10.267, 5.965], [0.621, 8.921, 10.051], [6.127, 10.255, 11.782], [8.077, 5.046, 8.134], [0.779, 0.002, 12.235], [4.591, 0.176, 11.354], [4.27, 7.342, 10.215], [9.691, 5.907, 10.73], [2.743, 4.264, 10.609], [8.06, 5.521, 10.758], [3.765, 9.267, 11.762], [4.847, 7.035, 12.876], [1.728, 4.756, 9.547], [4.184, 5.686, 8.022], [1.264, 6.684, 12.82], [8.884, 2.545, 8.246], [4.571, 6.675, 5.625], [6.017, 2.934, 6.388], [1.333, 4.062, 6.629], [7.54, 0.514, 11.389], [8.272, 7.761, 17.072], [9.272, 5.937, 18.557], [1.708, 6.413, 9.134], [9.097, 10.41, 7.605], [1.711, 2.166, 16.292], [2.568, 8.235, 5.644], [4.658, 0.661, 9.75], [8.727, 3.839, 7.273], [2.106, 3.665, 16.881], [7.165, 1.136, 9.858], [7.56, 3.459, 6.184], [9.518, 6.712, 17.128], [10.188, 4.301, 6.636], [7.893, 1.572, 12.545], [1.618, 2.688, 5.795], [0.97, 7.788, 8.997], [9.367, 6.936, 9.405], [10.324, 10.116, 11.029], [4.386, 8.223, 7.721], [8.569, 3.82, 14.337], [6.209, 0.022, 7.64], [10.073, 0.894, 10.027], [0.701, 8.116, 7.462], [10.209, 9.089, 5.444], [0.152, 4.699, 10.206], [3.879, 7.593, 11.756], [6.171, 10.5, 6.01], [0.667, 1.459, 7.9], [7.795, 4.136, 16.883], [9.573, 5.729, 15.846], [1.46, 5.241, 13.482], [5.818, 1.536, 5.549], [7.659, 10.104, 5.434], [1.819, 3.884, 8.151], [4.148, 8.184, 6.099], [5.887, 1.155, 8.75], [1.2, 8.951, 6.158], [4.926, 4.071, 5.996], [9.696, 1.158, 8.49], [5.078, 9.391, 5.509], [1.703, 9.584, 15.739], [8.177, 4.904, 15.495], [1.77, 10.483, 6.17], [5.759, 2.565, 7.959], [1.457, 7.869, 13.878], [4.242, 2.498, 24.141], [0.242, 9.502, 22.553], [6.601, 4.232, 20.824], [3.9, 2.467, 18.8], [5.191, 9.505, 20.457], [6.908, 7.748, 23.038], [2.564, 1.056, 17.186], [4.245, 5.997, 24.14], [3.099, 0.749, 24.563], [1.422, 5.951, 18.946], [5.541, 7.747, 24.511], [1.345, 0.676, 20.918], [0.244, 6.0, 22.553], [5.492, 9.501, 22.554], [6.058, 2.377, 14.979], [0.289, 4.248, 24.508], [8.018, 2.498, 22.75], [8.02, 5.998, 22.748], [2.57, 4.164, 19.117], [6.596, 7.773, 20.898], [10.289, 6.678, 11.983], [4.049, 4.274, 20.566], [5.252, 5.974, 20.381], [8.868, 10.087, 15.041], [9.295, 0.753, 20.687], [8.348, 4.248, 24.561], [0.021, 5.971, 20.403], [5.49, 2.499, 22.554], [3.1, 7.749, 24.562], [4.617, 10.174, 15.17], [0.387, 7.542, 17.073], [0.239, 2.497, 22.55], [9.494, 2.497, 24.137], [3.098, 4.249, 24.566], [4.082, 7.711, 20.732], [5.54, 4.247, 24.51], [9.497, 9.497, 24.141], [9.022, 2.449, 18.854], [9.493, 5.997, 24.138], [0.292, 0.749, 24.51], [7.838, 4.185, 18.97], [1.657, 4.248, 23.037], [2.77, 9.499, 22.751], [2.605, 0.748, 19.246], [5.493, 5.998, 22.553], [6.483, 2.542, 18.867], [1.37, 7.754, 20.882], [9.308, 4.325, 20.498], [8.351, 0.75, 24.565], [4.244, 9.499, 24.14], [6.907, 0.748, 23.039], [6.716, 6.053, 18.967], [10.428, 9.558, 20.45], [7.774, 7.849, 19.159], [3.852, 6.089, 18.739], [2.768, 2.499, 22.752], [2.771, 5.997, 22.751], [5.206, 2.538, 20.437], [5.54, 0.75, 24.512], [1.657, 0.748, 23.036], [2.675, 7.724, 19.318], [1.247, 9.55, 18.893], [8.019, 9.499, 22.757], [1.659, 7.748, 23.036], [4.09, 0.763, 20.679], [8.35, 7.746, 24.564], [0.291, 7.75, 24.509], [6.906, 4.248, 23.036], [1.333, 2.468, 19.113], [7.785, 0.815, 19.117], [10.373, 2.508, 20.454], [6.185, 4.277, 13.001], [2.362, 1.901, 14.789], [5.024, 1.349, 16.534], [2.076, 6.042, 15.806], [9.087, 9.671, 18.78], [0.121, 1.692, 16.195], [10.359, 9.782, 16.736], [9.341, 7.733, 20.472], [6.537, 9.471, 18.945], [3.769, 9.456, 18.895], [1.585, 2.908, 12.381], [6.607, 0.773, 20.839], [8.305, 1.698, 15.024], [3.81, 1.203, 12.292], [7.041, 5.84, 14.842], [1.359, 4.279, 20.88], [2.364, 7.023, 11.674], [7.229, 0.834, 16.994], [2.596, 10.132, 13.922], [6.686, 8.368, 14.672]]}, "structure_after_r2SCAN": {"cell_angstrom": [10.5, 10.5, 30.0], "elements": "Si O Si O O Si Si O Si O O O O Si O Si O O O O Si O Si O O Si Si Si O O O O Si O O Si O O O Si O O O Si O Si O O O O O O O Si Si O O O O O O O Si Si Si O Si O O Si O O O Hf O O O Hf Hf O Hf O O O O O O O O O O Hf O O O Hf O O O Hf O O O O O Hf O O O Hf O Hf O Hf Hf O Hf O O O O O Hf Hf O Hf Hf O O O Hf O Hf Hf O O Hf O O O Hf O Hf Hf Ba O Th Ba O O Th O O O Ba O Th O O O O O Th Ba", "tags": "00001100011011111111101000011110101011010100110101001100111000000000110012211121221212212221111111212211222122122122121112221111221221122122211111111111111111111111", "positions_angstrom": [[4.75, 7.036, 8.782], [2.42, 5.132, 6.036], [0.911, 1.338, 6.301], [9.968, 1.146, 5.532], [8.457, 9.71, 11.142], [7.789, 6.147, 9.247], [4.015, 5.354, 6.413], [6.361, 6.863, 8.992], [9.177, 10.267, 5.965], [0.469, 8.928, 9.979], [5.809, 10.313, 11.707], [8.077, 5.046, 8.134], [0.405, -0.121, 12.208], [4.299, 0.307, 11.214], [4.198, 7.25, 10.207], [9.623, 5.823, 10.722], [2.703, 4.298, 10.637], [8.023, 5.436, 10.723], [3.39, 9.417, 11.362], [4.342, 7.34, 12.86], [1.709, 4.765, 9.536], [4.184, 5.686, 8.022], [1.235, 6.538, 12.729], [8.884, 2.545, 8.246], [4.571, 6.675, 5.625], [6.017, 2.934, 6.388], [1.333, 4.062, 6.629], [7.303, 0.43, 11.358], [7.029, 7.715, 16.96], [8.049, 5.823, 18.329], [1.676, 6.389, 9.044], [9.097, 10.41, 7.605], [0.616, 2.106, 16.063], [2.568, 8.235, 5.644], [4.551, 0.773, 9.628], [8.727, 3.839, 7.273], [0.996, 3.584, 16.704], [7.102, 1.115, 9.849], [7.56, 3.459, 6.184], [8.268, 6.657, 16.924], [10.188, 4.301, 6.636], [7.724, 1.429, 12.516], [1.618, 2.688, 5.795], [0.97, 7.788, 8.997], [9.342, 6.905, 9.428], [10.051, 10.018, 10.932], [4.386, 8.223, 7.721], [7.118, 3.891, 14.13], [6.209, 0.022, 7.64], [9.986, 0.889, 10.035], [0.701, 8.116, 7.462], [10.209, 9.089, 5.444], [0.126, 4.662, 10.146], [3.568, 7.802, 11.58], [6.171, 10.5, 6.01], [0.667, 1.459, 7.9], [6.552, 3.967, 16.73], [8.132, 5.736, 15.606], [1.605, 5.097, 13.312], [5.818, 1.536, 5.549], [7.659, 10.104, 5.434], [1.819, 3.884, 8.151], [4.148, 8.184, 6.099], [5.887, 1.155, 8.75], [1.2, 8.951, 6.158], [4.926, 4.071, 5.996], [9.696, 1.158, 8.49], [5.078, 9.391, 5.509], [0.488, 9.435, 15.354], [6.733, 4.862, 15.375], [1.77, 10.483, 6.17], [5.759, 2.565, 7.959], [1.369, 7.652, 13.86], [2.869, 2.427, 23.952], [-1.131, 9.431, 22.364], [5.265, 4.153, 20.621], [2.598, 2.352, 18.621], [3.89, 9.445, 20.268], [5.535, 7.677, 22.849], [1.149, 0.89, 17.037], [2.872, 5.926, 23.951], [1.726, 0.678, 24.374], [0.168, 5.868, 18.767], [4.168, 7.676, 24.321], [0.012, 0.605, 20.721], [-1.129, 5.929, 22.363], [4.12, 9.43, 22.365], [4.941, 2.254, 14.805], [-1.084, 4.177, 24.318], [6.645, 2.427, 22.56], [6.648, 5.928, 22.558], [1.257, 4.058, 18.944], [5.258, 7.71, 20.689], [10.197, 6.462, 12.056], [2.732, 4.215, 20.34], [3.953, 5.915, 20.168], [7.816, 10.072, 14.979], [7.981, 0.68, 20.53], [6.976, 4.177, 24.371], [-1.286, 5.892, 20.2], [4.117, 2.428, 22.365], [1.728, 7.678, 24.373], [3.655, 10.063, 15.333], [-0.855, 7.473, 16.811], [-1.134, 2.426, 22.361], [8.121, 2.426, 23.948], [1.725, 4.178, 24.376], [2.759, 7.636, 20.584], [4.167, 4.176, 24.321], [8.124, 9.426, 23.952], [7.743, 2.384, 18.693], [8.12, 5.926, 23.948], [-1.081, 0.678, 24.32], [6.557, 4.121, 18.791], [0.284, 4.178, 22.848], [1.398, 9.428, 22.561], [1.307, 0.663, 19.088], [4.12, 5.927, 22.364], [5.173, 2.447, 18.659], [0.027, 7.672, 20.702], [7.98, 4.266, 20.328], [6.978, 0.679, 24.376], [2.871, 9.428, 23.95], [5.534, 0.677, 22.85], [5.458, 5.982, 18.781], [9.117, 9.473, 20.27], [6.481, 7.803, 18.972], [2.604, 6.086, 18.508], [1.395, 2.428, 22.563], [1.398, 5.926, 22.561], [3.9, 2.46, 20.251], [4.168, 0.679, 24.323], [0.284, 0.677, 22.846], [1.382, 7.667, 19.18], [-0.013, 9.427, 18.738], [6.646, 9.428, 22.567], [0.286, 7.677, 22.847], [2.77, 0.692, 20.522], [6.977, 7.675, 24.375], [-1.082, 7.679, 24.319], [5.533, 4.177, 22.847], [0.03, 2.394, 18.928], [6.541, 0.732, 18.96], [9.063, 2.445, 20.277], [4.587, 4.392, 12.985], [1.504, 1.805, 14.688], [4.021, 1.433, 16.514], [1.159, 6.048, 15.892], [7.84, 9.612, 18.599], [-0.98, 1.783, 15.805], [9.314, 9.811, 16.582], [8.02, 7.644, 20.277], [5.256, 9.435, 18.754], [2.486, 9.383, 18.736], [1.226, 2.69, 12.162], [5.283, 0.712, 20.654], [7.255, 1.756, 14.834], [3.475, 1.339, 12.099], [5.465, 5.749, 14.994], [0.018, 4.193, 20.689], [2.078, 7.148, 11.484], [6.142, 0.82, 16.849], [1.919, 9.952, 13.95], [5.718, 8.361, 14.828]]}, "run_times": ["melt and quench of 2 cells with the learned potential PET-MAD, 64 runs (164 atoms): 2,105 to 6,146 s each on 4 vCPUs (AMD EPYC, Intel Xeon).", "r²SCAN relaxation, 128 runs (164 atoms): 163 to 2,644 s each on 16 vCPUs (AMD EPYC, Intel Xeon).", "HSE06 single point, 4 runs (164 atoms): 470 to 730 s each on 16 vCPUs (AMD EPYC, Intel Xeon)."]}